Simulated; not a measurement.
{"formula": "LaIrF6", "space_group": "Fm-3m", "property": "electronic permittivity and Born charges", "method": {"name": "HSE06 perturbation theory, with the ions held, on the structure from r²SCAN", "program": "dft", "known_error": "In our tests of HSE06 on 19 crystals without moments, the electronic permittivity was typically 2% from the measured one, and at worst 35% too low."}, "notes": ["The indices and the reflectance, at normal incidence, hold well below the gap and above the vibrations, and the polarisability is by Clausius and Mossotti's relation.", "Tensors have x along a and y in the plane of a and b, and a Born tensor is that of the atom at its site's listed position, with a row for each direction of the field.", "The structure's stability wasn't tested in HSE06.", "The values leave out spin–orbit coupling.", "The remaining notes are on the crystal's structure and ground state.", "In our tests on compounds of Rh, Ir, Pd, Pt or Au with oxygen or a halogen, the gap in r²SCAN was typically 30 to 50% narrower than HSE06's, which may itself be too wide.", "With spin–orbit coupling a gap in r²SCAN is usually too narrow, so it needn't be nearer the real one than the gap without."], "values": {"electronic_permittivity": 2.2, "refractive_index": 1.48, "principal_refractive_indices": [1.482, 1.482, 1.482], "birefringence": 0.0, "reflectance_below_the_gap": 0.038, "electronic_polarisability_Å3_per_formula_unit": 11.0, "electronic_permittivity_tensor": [[2.2, 0, 0], [0, 2.2, 0], [0, 0, 2.2]], "born_charges_e": [{"site": "La", "mean": 4.33}, {"site": "Ir", "mean": 2.89}, {"site": "F", "mean": -1.2, "tensor": [[-2.73, 0, 0], [0, -0.44, 0], [0, 0, -0.44]]}]}, "structure": {"cell": {"a": 8.646}, "sites": [["La", "4a", 0, 0, 0], ["Ir", "4b", 0.5, 0.5, 0.5], ["F", "24e", 0.2685, 0, 0]], "relaxed_in": "r²SCAN", "starting_structure": "a calculated one from the Alexandria database"}, "ground_state": {"method": "r²SCAN", "program": "dft", "energy_above_hull_meV_per_atom": 105, "magnetic_order": "none"}, "run_times": {"this_property": ["HSE06 single point (8 atoms, 3×3×3 k-mesh): 13 s on 16 vCPUs (Intel Xeon).", "HSE06 DFPT permittivity and Born charges with their ground state (8 atoms, 3×3×3 k-mesh, further k-points of its own for the field's response): 30 s on 16 vCPUs (Intel Xeon).", "Together these used 11 vCPU-minutes."]}}